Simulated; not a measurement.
{"formula": "CsSrVI6", "space_group": "C2", "property": "relaxed structure and formation energy", "method": {"name": "r²SCAN+U+rVV10 (U = 1 eV on V)", "program": "our DFT code", "known_error": "On oxides and halides with a U in our tests, it missed measured formation enthalpies by 0.03 eV per atom and volumes by 2% on average. Its competing phases and elements may have used any of our builds. Put on one zero, their energies agreed within 0.13 meV per atom in nine of ten, but about one magnetic run in fifty ended in another state."}, "notes": ["A learned potential took the relaxation's first steps, and DFT finished it. No distortion of lower symmetry was looked for, except any that an order of spins or orbitals brings, so the crystal may be unstable against one.", "The values with spin–orbit coupling rest on a further run, with no atom moved and the spins started along c. All the others leave it out. In our tests on six compounds, our DFT code and VASP differed by 0.01 eV per atom on average in the coupling's effect on the formation energy.", "The hull is built from a list of measured and predicted phases of these elements, in the same method. Most of those were relaxed by a learned potential and then loosely by DFT, which in a few left the potential's cell as it was.", "The energies of the metals with a U, and of O₂, F₂ and Cl₂, each have a shift that is fitted to measured formation enthalpies.", "A label such as I1 counts that element's sites, in the structure's order.", "The formation energy is relative to bcc Cs, fcc Sr (ferromagnetic in r²SCAN+rVV10, unlike the real metal; the moments lower that metal by about 8 meV per Sr atom), V's fitted energy and solid I₂.", "Our list of phases has no other structure of this formula, so none was compared.", "In our tests on five chlorides and bromides, the gap in r²SCAN with a U was up to 1.5 eV too narrow.", "With spin–orbit coupling a gap in r²SCAN+U+rVV10 is usually too narrow, so it needn't be nearer the real one than the gap without.", "r²SCAN+U+rVV10 can choose the wrong magnetic order, or give one to a crystal that really has none.", "With a U, an order of the d orbitals can distort a crystal far more than it really does."], "caution": "Some of these results are doubtful; see the notes after them.", "values": {"formation_energy_eV_per_atom": -1.236, "energy_above_hull_meV_per_atom": 94, "band_gap_eV": 1.17, "gap_is_direct": true, "least_direct_gap_eV": 1.17, "density_g_per_cm3": 3.93, "volume_Å3_per_atom": 48.43, "magnetic_order": "ferromagnetic", "kind_of_order_is_decided_in_this_method": false, "net_moment_μB_per_formula_unit": 2.0, "formation_energy_with_spin_orbit_eV_per_atom": -1.221, "band_gap_with_spin_orbit_eV": 0.95, "dimensions_of_bonding": 3, "is_polar": true, "nearest_neighbours_Å": {"V–I": 2.79, "Sr–I": 3.25, "Cs–I": 3.74}, "neighbours": {"Cs": "6 I (2 at 3.74, 2 at 3.75 and 2 at 3.77 Å) [CsI₆ octahedron, angles 83 to 102°]", "Sr": "6 I at 3.25 Å [SrI₆ octahedron, angles 75 to 99°]", "V": "6 I (2 at 2.79, 2 at 2.80 and 2 at 2.81 Å) [VI₆ octahedron, angles 87 to 95°]", "I1": "1 V at 2.81 Å, 1 Sr at 3.25 Å and 1 Cs at 3.77 Å", "I2": "1 V at 2.80 Å, 1 Sr at 3.25 Å and 1 Cs at 3.75 Å", "I3": "1 V at 2.79 Å, 1 Sr at 3.25 Å and 1 Cs at 3.74 Å"}, "lowest_mixture_of_other_formulas": [{"formula": "CsSr2I5", "space_group": "P2_1/c", "share_of_atoms": 0.444, "formation_energy_eV_per_atom": -1.937, "structure_is_from": "the Materials Project"}, {"formula": "VI2", "space_group": "P-3m1", "share_of_atoms": 0.333, "formation_energy_eV_per_atom": -0.774, "structure_is_from": "the Materials Project"}, {"formula": "CsI3", "space_group": "Pnma", "share_of_atoms": 0.222, "formation_energy_eV_per_atom": -0.954, "structure_is_from": "the Materials Project"}], "energy_above_that_mixture_meV_per_atom": 94}, "structure": {"cell": {"a": 7.775, "b": 13.982, "c": 8.02, "beta": 90.87}, "sites": [["Cs", "2a", 0, 0, 0], ["Sr", "2b", 0, 0.3395, 0.5], ["V", "2b", 0, 0.6675, 0.5], ["I", "4c", 0.1232, 0.524, 0.2872], ["I", "4c", 0.1455, 0.8042, 0.2893], ["I", "4c", 0.2039, 0.1734, 0.2986]], "relaxed_in": "r²SCAN+U+rVV10 (U = 1 eV on V)", "before_relaxation": {"source": "a calculated one from the Alexandria database", "space_group": "P312", "cell": {"a": 8.017, "c": 8.422}, "sites": [["Cs", "1a", 0, 0, 0], ["Sr", "1d", "1/3", "2/3", 0.5], ["V", "1f", "2/3", "1/3", 0.5], ["I", "6l", 0.3908, 0.0456, 0.6968]]}}, "notes_on_the_results": {"notes": ["Another state ties with parallel spins, which are shown by convention.", "The crystal's relaxation began in space group P312 with 9 atoms in the primitive cell, and didn't keep that symmetry.", "Through its 6 I, Sr shares edges with 3 V. Through its 6 I, V shares edges with 3 Sr. That count leaves out Cs.", "The magnetic order is undecided, since the lowest states are too close to rank with confidence. The spins lie 7.8 Å or more apart and hardly couple, so they would be paramagnetic at all but the lowest temperatures.", "The gap depends on the order: in r²SCAN+U+rVV10 and on the same k-points, another state, with opposed spins and no net moment, has a gap that is 0.10 eV wider.", "Occupations of the d shells' natural orbitals, out of 1 for each spin, with U = 1 eV on V: V, majority 1.00 × 2, 0.36, 0.35, 0.14 and minority 0.24 × 2, 0.07, 0.05 × 2.", "The electrons with a U may settle in several states, and this is the lowest that a search found in this cell. The orbitals with a U have less symmetry than the starting structure, and the atoms were free to follow.", "The band gap is direct, at the zone-boundary point k = (0, 1, 0). Both edges of the gap belong to the majority spin. Here k is in the reciprocal axes of the conventional cell."]}, "run_times": {"relaxation_and_ground_state": ["The learned potential PET-OMat, first guess at the structure, which DFT may not use (9 atoms): 9 s on 4 vCPUs (AMD EPYC).", "Our DFT code, r²SCAN+U+rVV10 single point, 12 runs (9 atoms): from 32 s to 68 s (both of those: 3×3×3 k-mesh, spin-polarised) on 4 vCPUs (Intel Xeon), summing to 8.3 min.", "Our DFT code, r²SCAN+U+rVV10 single point, 5 runs (18 atoms, 12 k-points, spin-polarised, light settings): 14 to 23 s each on 16 vCPUs, summing to 87 s.", "Our DFT code, r²SCAN+U+rVV10 search for the lowest filling of the orbitals, 3 runs (9 atoms, spin-polarised, light settings): from 44 s (8 k-points) to 4.7 min (2×2×2 k-mesh) on 4 vCPUs (Intel Xeon), summing to 10 min.", "Our DFT code, r²SCAN+U+rVV10 relaxation, 6 runs (spin-polarised): from 20 s (9 atoms, 3×3×3 k-mesh, 2 steps) to 2.1 min (18 atoms, 72 k-points, 2 steps) on 16 vCPUs (Intel Xeon), summing to 6.7 min.", "Our DFT code, r²SCAN+U+rVV10 single point with band energies, 4 runs (9 atoms, spin-polarised): from 15 s (3×3×3 k-mesh, bands at 15 k-points) to 71 s (144 k-points, bands at 30 k-points) on 16 vCPUs (Intel Xeon), summing to 3.2 min.", "Our DFT code, r²SCAN+U+rVV10+SOC single point with band energies, 2 runs (9 atoms, 3×3×3 k-mesh): 42 s (with a search for the band edges over many further k-points) and 53 s (bands at 15 k-points) on 16 vCPUs (Intel Xeon).", "Together these used 4.7 vCPU-hours."]}}